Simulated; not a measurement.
{"formula": "Rh2O3", "space_group": "R-3c", "property": "infrared spectrum", "method": {"name": "r²SCAN, from the harmonic vibrations at Γ and the Born charges", "program": "dft", "known_error": "In our tests of r²SCAN on 200 measured infrared and Raman lines of 41 crystals, half of the frequencies were within 1.6% and nine in ten within 7%, soft ones worst, but no intensity was compared with a measurement."}, "notes": ["By symmetry, the optical modes are 2A1g + 5Eg, seen in Raman spectra alone; 2A2u + 4Eu, seen in infrared spectra alone; and 2A1u + 3A2g, seen in neither.", "Only a few kinds of bond are examined in naming a mode's motion, so it may also stretch others.", "The lines are at their harmonic, transverse frequencies. Stability away from Γ wasn't calculated. Intensities are areas, averaged over directions and for a mole of the formula as it's written. A relative one has the largest as 100, and is null where symmetry forbids the line. Brackets give the direction of the field that is absorbed. Only the main shares of the kinetic energy are given.", "The remaining notes are on the crystal's structure and ground state.", "A real form can lie above another if it is made at high pressure or temperature. DFT can also misrank two forms, as r²SCAN puts rutile above anatase, and hcp Co above bcc."], "caution": "The crystal's structure or ground state is in some doubt; see the notes after the results.", "values": {"infrared_active_lines": 6, "strongest_line_cm-1": 541, "its_intensity_km_per_mol": 731, "total_intensity_km_per_mol": 1799, "highest_polar_longitudinal_frequency_cm-1": 642, "lines": [{"frequency_cm-1": 200, "symmetry": "A2g", "relative_intensity": null, "raman_active": false, "kinetic_energy": "Rh 97%"}, {"frequency_cm-1": 224, "symmetry": "Eu (⊥ c)", "relative_intensity": 2, "raman_active": false, "kinetic_energy": "Rh 97%"}, {"frequency_cm-1": 278, "symmetry": "Eg", "relative_intensity": null, "raman_active": true, "kinetic_energy": "Rh 93%"}, {"frequency_cm-1": 282, "symmetry": "A1g", "relative_intensity": null, "raman_active": true, "kinetic_energy": "Rh 96%"}, {"frequency_cm-1": 289, "symmetry": "Eg", "relative_intensity": null, "raman_active": true, "kinetic_energy": "Rh 96%"}, {"frequency_cm-1": 327, "symmetry": "A1u", "relative_intensity": null, "raman_active": false, "kinetic_energy": "Rh 100%"}, {"frequency_cm-1": 424, "symmetry": "A2u (∥ c)", "relative_intensity": 2, "raman_active": false, "kinetic_energy": "O 97%"}, {"frequency_cm-1": 424, "symmetry": "Eg", "relative_intensity": null, "raman_active": true, "kinetic_energy": "O 93%"}, {"frequency_cm-1": 451, "symmetry": "Eu (⊥ c)", "relative_intensity": 42, "raman_active": false, "kinetic_energy": "O 98%"}, {"frequency_cm-1": 488, "symmetry": "A2g", "relative_intensity": null, "raman_active": false, "kinetic_energy": "O 98%"}, {"frequency_cm-1": 541, "symmetry": "A2u (∥ c)", "relative_intensity": 100, "raman_active": false, "kinetic_energy": "O 84%, Rh 16%", "motion": "stretches Rh–O"}, {"frequency_cm-1": 557, "symmetry": "Eg", "relative_intensity": null, "raman_active": true, "kinetic_energy": "O 99%", "motion": "stretches Rh–O"}, {"frequency_cm-1": 558, "symmetry": "A1g", "relative_intensity": null, "raman_active": true, "kinetic_energy": "O 96%", "motion": "stretches Rh–O"}, {"frequency_cm-1": 587, "symmetry": "Eu (⊥ c)", "relative_intensity": 38, "raman_active": false, "kinetic_energy": "O 97%", "motion": "stretches Rh–O"}, {"frequency_cm-1": 588, "symmetry": "Eg", "relative_intensity": null, "raman_active": true, "kinetic_energy": "O 97%", "motion": "stretches Rh–O"}, {"frequency_cm-1": 595, "symmetry": "A1u", "relative_intensity": null, "raman_active": false, "kinetic_energy": "O 100%", "motion": "stretches Rh–O"}, {"frequency_cm-1": 623, "symmetry": "A2g", "relative_intensity": null, "raman_active": false, "kinetic_energy": "O 99%", "motion": "stretches Rh–O"}, {"frequency_cm-1": 627, "symmetry": "Eu (⊥ c)", "relative_intensity": 61, "raman_active": false, "kinetic_energy": "O 83%, Rh 17%", "motion": "stretches Rh–O"}]}, "structure": {"cell": {"a": 5.139, "c": 13.878}, "sites": [["Rh", "12c", 0, 0, 0.151], ["O", "18e", 0.2998, 0, 0.25]], "relaxed_in": "r²SCAN", "starting_structure": "a calculated one from the Materials Project"}, "ground_state": {"method": "r²SCAN", "program": "dft", "energy_above_hull_meV_per_atom": 7, "magnetic_order": "none"}, "notes_on_the_results": {"notes": ["The Born charges, as means over directions and each element's atoms, are 2.02 for Rh and −1.35 for O. A line's dipole needn't follow from the mean Born charges, since their principal values run from −2.11 to 0.06 for O.", "The remaining notes are on the crystal's structure and ground state.", "The crystal lies 7 meV per atom above another structure of this formula, one from the Materials Project in space group Pbca.", "In our tests on compounds of Rh, Ir, Pd, Pt or Au with oxygen or a halogen, so narrow a gap in r²SCAN was typically 45 to 65% narrower than HSE06's, which may itself be too wide."]}, "run_times": {"this_property": ["r²SCAN DFPT Γ-point phonons, permittivity and Born charges with their ground state (10 atoms, 6×6×6 k-mesh, further k-points of its own for the field's response): 72 s on 4 vCPUs (Intel Xeon 6975P-C)."]}}